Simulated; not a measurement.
{"formula": "Mg2PN3", "space_group": "Cmc2_1", "property": "band gap under pressure", "method": {"name": "r²SCAN, from cells of slightly less and more volume with the shape and atoms relaxed, at 0 K", "program": "dft", "known_error": "In our tests of r²SCAN on nine mostly stiff crystals without moments, the gap's dE/d ln V was on average 1.0 eV from the measured one and its dE/dP 7 meV per GPa, though a soft crystal's error per GPa can be many times that."}, "notes": ["The remaining notes are on the crystal's structure and ground state.", "The gap in r²SCAN is typically 20 to 30% too narrow, by our tests."], "structure": {"cell": {"a": 9.724, "b": 5.653, "c": 4.707}, "sites": [["Mg", "8b", 0.1633, 0.1662, 0], ["P", "4a", 0, 0.338, 0.4778], ["N", "4a", 0, 0.3901, 0.1233], ["N", "8b", 0.1405, 0.1969, 0.5496]], "relaxed_in": "r²SCAN", "starting_structure": "a calculated one from the Materials Project"}, "values": {"gap_slope_with_pressure_meV_per_GPa": 50.8, "gap_slope_with_log_volume_eV": -8.09, "least_direct_gap_slope_with_log_volume_eV": -2.76, "hydrostatic_bulk_modulus_GPa": 159}, "ground_state": {"method": "r²SCAN", "program": "dft", "energy_above_hull_meV_per_atom": 0, "band_gap_eV": 4.3, "magnetic_order": "none"}, "notes_on_the_results": {"notes": ["With 2% less and more volume (steps of 0.02 in ln V), and the shape and atoms relaxed, the pressure changes by +3.30 and −3.06 GPa, which is a bulk modulus of 159 GPa. Each 1% of volume changes a by 0.26%, b by 0.24% and c by 0.49%.", "The r²SCAN gap changes by +163 meV when squeezed and by −161 meV when stretched, so dE/d ln V is −8.09 eV and dE/dP is 50.8 meV per GPa.", "The least direct gap changes by +54 meV when squeezed and by −56 meV when stretched, so its dE/d ln V is −2.76 eV and its dE/dP is 17.4 meV per GPa."]}, "run_times": {"this_property": ["r²SCAN relaxation in a fixed cell, 6 runs (12 atoms, 288 k-points): from 7 s (2 steps) to 41 s (6 steps) on 16 vCPUs, summing to 2.2 min.", "r²SCAN single point with band energies, 3 runs (12 atoms): from 6 s (80 k-points, bands at 53 k-points) to 6 s (72 k-points, bands at 56 k-points) on 4 vCPUs (AMD EPYC), summing to 18 s.", "Together these used 37 vCPU-minutes."]}}